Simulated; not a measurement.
{"formula": "Ti3MoGa4", "space_group": "Pmn2_1", "property": "plasma frequency and Fermi velocity", "method": {"name": "r²SCAN", "program": "The DFT code and BoltzTraP2 26.3.1", "known_error": "In our tests on 28 metals, its plasma frequencies missed the measured ones by 13% in the median and were mostly too high, most of all in the magnets Fe and FeSn, at 1.7 and 2.6 times the measured."}, "notes": ["BoltzTraP2 interpolated the bands from 389 irreducible k-points. The sums over the Fermi surface are at 300 K, without spin–orbit coupling. The plasma frequency is Drude's, unscreened. All electrons are taken to have one mean free path λ, which isn't calculated. Correlations that make electrons heavier are left out."], "structure": {"cell": {"a": 8.42, "b": 5.4, "c": 5.401}, "sites": [["Ti", "2a", 0, 0.0311, 0], ["Ti", "4b", 0.25, 0.2626, 0.2802], ["Mo", "2a", 0, 0.4801, 0.554], ["Ga", "2a", 0, 0.5227, 0.0488], ["Ga", "2a", 0, 0.9861, 0.51], ["Ga", "4b", 0.2352, 0.7606, 0.2788]], "relaxed_in": "r²SCAN", "starting_structure": "a calculated one from the Alexandria database"}, "values": {"plasma_frequency_eV": 2.32, "rms_fermi_velocity_1e5_m_per_s": 2.4, "resistivity_times_mean_free_path_1e-16_ohm_m2": 23.2, "lowest_plasma_frequency_eV": 2.18, "highest_plasma_frequency_eV": 2.52, "resistivity_times_mean_free_path_along_best_axis_1e-16_ohm_m2": 20.6, "resistivity_times_mean_free_path_along_worst_axis_1e-16_ohm_m2": 25.3}, "ground_state": {"method": "r²SCAN", "program": "dft", "energy_above_hull_meV_per_atom": 66, "magnetic_order": "none"}, "notes_on_the_results": {"notes": ["The plasma frequency is 2.52 eV along c, 2.25 along b and 2.18 along a, with a root mean square of 2.32. On their own k-mesh, these sums have 0.55 states per eV and atom at the Fermi level.", "The resistivity times λ is 20.6 × 10⁻¹⁶ Ω m² along c, 24.2 along b and 25.3 along a, with a harmonic mean of 23.2."]}, "run_times": {"this_property": ["r²SCAN single point with band energies, 5 runs (16 atoms, 200 k-points): from 23 s (bands at 64 k-points) to 80 s (bands at 320 k-points) on 16 vCPUs (Intel Xeon), summing to 4.2 min.", "BoltzTraP2, band interpolation and Boltzmann transport, 3 runs (16 atoms): from 3 s (9 bands, 64 irreducible k-points) to 5 s (10 bands, 389 irreducible k-points) on 4 vCPUs (Intel Xeon), summing to 11 s.", "Together these used 68 vCPU-minutes."]}}